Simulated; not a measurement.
{"formula": "Cs2AgLaBr6", "space_group": "Fm-3m", "property": "orbital make-up of the electronic states", "method": {"name": "r²SCAN+rVV10, with Löwdin's projections of the states", "program": "our DFT code", "known_error": "In our tests on 61 crystals, our DFT code and VASP agreed within 0.05 eV on a centre and 1 point on a share nine times in ten, but another choice of orbitals often changes a share by 10 to 60% of itself, and typically moves a centre by 0.1 eV, or by 0.3 for an early metal's d and 0.7 for a metal's p."}, "notes": ["Our DFT code projects the states on free atoms' orbitals, made orthogonal by Löwdin's method, and our own script averages over energy, so counts and shares are approximate.", "A shell's centre is the mean energy of the middle 80% of its filled states, over all its element's atoms, and its marks are the means around their 10% and 90% points. Its count includes its share of the bonds, so a formally empty shell has one too.", "Energies are from the valence-band top, and states are counted down to −12 eV, or −17 for Cs 5p, La 5d and Br 4p. A shell may have gaps between its marks, so its centre is a mean and needn't be a level. Weight in a distant band can pull a mark far out, and the centre too.", "The shares of the highest filled and the lowest empty state are means over any states that are degenerate with them. Those within 0.3 eV can differ, since a flatter band nearby can outweigh that state.", "The rest of the states lies in shells that aren't named, such as most elements' outer s, or in no orbital, as between the atoms. Most metals' empty p shells aren't projected on, so their neighbours' counts and shares take in part of that weight.", "The empty d shell of Cs isn't projected on, so the other atoms' shares take in part of that weight.", "The d shell of La is wide enough to take in part of the neighbours' states, so its weight in the filled states can be too high.", "The f shell of La is empty in the free atom, so its count is mixed in from other states, and its weight in the filled states depends much on the projection.", "r²SCAN puts the empty f levels of La too low, so their share of the lowest empty states can be too high.", "These states are calculated without spin–orbit coupling, which would split Br 4p and Cs 5p.", "The remaining notes are on the crystal's structure and ground state.", "r²SCAN+rVV10 puts Cu's and Ag's filled d levels too high, so such a compound's gap is typically 1 to 2 eV too narrow, and can close."], "values": {"filled_shells": {"Cs 5p": {"electrons_per_atom": 6.0, "centre_eV": -7.51, "lower_mark_eV": -7.5, "upper_mark_eV": -7.5}, "Ag 4d": {"electrons_per_atom": 9.9, "centre_eV": -1.96, "lower_mark_eV": -3.3, "upper_mark_eV": -0.3}, "La 5d": {"electrons_per_atom": 1.7, "centre_eV": null, "lower_mark_eV": null, "upper_mark_eV": -1.1}, "La 4f": {"electrons_per_atom": 0.2, "centre_eV": -1.37, "lower_mark_eV": -2.7, "upper_mark_eV": -0.2}, "Br 4p": {"electrons_per_atom": 5.5, "centre_eV": -1.92, "lower_mark_eV": -3.2, "upper_mark_eV": -0.9}}, "shares_within_0.3_eV_of_the_valence_band_top_percent": {"Br 4p": 51, "Ag 4d": 42, "La 4f": 2, "La 5d": 2, "the rest": 3}, "shares_within_0.3_eV_of_the_conduction_band_bottom_percent": {"La 4f": 95, "Br 4p": 1, "La 5d": 1, "the rest": 3}, "shares_of_the_highest_filled_state_percent": {"Br 4p": 55, "Ag 4d": 40, "La 4f": 3, "the rest": 2}, "shares_of_the_lowest_empty_state_percent": {"La 4f": 98, "the rest": 2}}, "structure": {"cell": {"a": 11.406}, "sites": [["Cs", "8c", 0.25, 0.25, 0.25], ["Ag", "4a", 0, 0, 0], ["La", "4b", 0.5, 0.5, 0.5], ["Br", "24e", 0.2457, 0, 0]], "relaxed_in": "r²SCAN+rVV10", "starting_structure": "a calculated one from the Alexandria database"}, "ground_state": {"method": "r²SCAN+rVV10", "program": "our DFT code", "energy_above_hull_meV_per_atom": 31, "magnetic_order": "none"}, "notes_on_the_results": {"notes": ["Part of La 5d lies far down, among the s bands, which pull its lower mark down to −14.0 eV, and can pull its centre too, which comes out at −3.62 eV, so neither is given as a value.", "The highest energy at which Cs 5p holds most of the states is −7.45 eV, and the next band begins 3.50 eV above that."]}, "run_times": {"this_property": ["Our DFT code, r²SCAN+rVV10 single point with density of states (10 atoms, 4×4×4 k-mesh, 9×9×9 k-mesh for the density of states): 13 s on 16 vCPUs (Intel Xeon)."]}}